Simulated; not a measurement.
{"formula": "Y2AlB2", "space_group": "Cmmm", "property": "optical response and colour of a metal", "method": {"name": "r²SCAN", "program": "dft", "known_error": "In our tests on 21 metals, its reflectance near 633 nm missed the measured one by 4 percentage points in the median, but by 19 to 28 in copper, TiN and AuAl₂, and in an earlier test by 38 in VN."}, "notes": ["The spectrum is that of independent particles, without local fields or spin–orbit coupling. The free electrons' damping isn't calculated, but taken as 0.1 eV. The transitions between bands are smeared by 0.1 eV, and their lifetimes, which would smooth peaks and dips, are left out.", "A reflectance is a flat surface's at normal incidence, and the colour is that of its mirror reflection in daylight. They and ε are means over polarisations. The film is free-standing and has that mean ε, and the sunlight is AM1.5G. The sphere is far smaller than the wavelength, and a value for a range is a mean over photon energy. The dip is the lowest clear local minimum from 390 to 750 nm, and its place is only rough.", "The lowest plasmon is taken as the first energy at which ε₁ rises through zero with an ε₂ under 2, or under 5 if that zero is sharp. The strongest peak of energy loss can lie far higher. Over 8 eV ε₁ often grazes zero, so the plasmon can be many eV wide, and another zero could have counted. Its energy hasn't been tested against measurement."], "structure": {"cell": {"a": 3.311, "b": 12.839, "c": 3.878}, "sites": [["Y", "4i", 0, 0.1369, 0], ["Al", "2c", 0.5, 0, 0.5], ["B", "4j", 0, 0.2793, 0.5]], "relaxed_in": "r²SCAN", "starting_structure": "a calculated one from the Open Quantum Materials Database"}, "values": {"unscreened_plasma_energy_of_free_electrons_eV": 3.64, "least_unscreened_plasma_energy_over_polarisations_eV": 2.96, "polarisation_of_plasmon_and_onset": "along a", "lowest_plasmon_eV": 16.04, "interband_onset_eV": null, "reflectance_percent": {"450 nm": 47, "550 nm": 45, "633 nm": 43, "650 nm": 42}, "permittivity_at_633_nm": {"ε1": 7.1, "ε2": 14}, "dip_in_reflectance": {"wavelength_nm": 660, "reflectance_percent": 42}, "interband_ε2": {"0.5 eV": 38, "0.75 eV": 21, "1 eV": 16, "1.25 eV": 14, "1.5 eV": 16, "2 eV": 14, "3 eV": 17, "5 eV": 6.4}, "colour_CIELAB": {"L*": 73, "a*": -1, "b*": -2, "C*": 2}, "sunlight_absorbed_by_an_opaque_piece_percent": 51, "daylight_through_a_10_nm_film_percent": 28, "width_of_hyperbolic_range_eV": 0.0, "absorption_of_a_small_sphere_in_water_um2_per_um3": {"400 to 700 nm": 12, "700 to 1350 nm": 7.3}, "mean_interband_ε2_from_800_to_2500_nm": 20}, "ground_state": {"method": "r²SCAN", "program": "dft", "energy_above_hull_meV_per_atom": 71, "magnetic_order": "none"}, "notes_on_the_results": {"notes": ["The free electrons' plasma energy is 3.64 eV (4.4 along a, 3.3 along b and 3.0 along c). The plasmon is given for light polarised along a, where the crystal conducts best. That polarisation's ε₁ first rises through zero at 1.24 eV, but with an ε₂ of 11 that is too damped to count as a plasmon. The lowest zero that is sharp, or has little loss, is the plasmon at 16.04 eV.", "Up to 8 eV, the mean ε₂ of the transitions between bands has local peaks of 39 at 0.5 eV and 17 at 2.9 eV. For light polarised along a, the ε₂ of the transitions between bands is already over 1 at 0.3 eV, the lowest energy that is looked at, so no onset is given. A clear window, in which it stays under 1 just above the plasmon, is looked for only where the plasmon lies under 5 eV.", "At 633 nm, depending on the polarisation, it reflects 37% along a, 45% along b and 46% along c, a contrast of 9 points.", "The absorption of a small sphere of it in water has no strong, clear peak between 0.5 and 5 eV, but rises to 72 μm² per μm³ by 5 eV. The sphere's plasmon needs ε₁ near −3.5 and a small ε₂.", "From 5.10 eV to 6.32 eV, ε₁ is negative for one polarisation and positive for another, and that is the widest of several such stretches. But to count as hyperbolic it has to be larger in size than ε₂ in both, and no such range is 0.05 eV wide. Within that stretch it comes nearest at 5.56 eV, where ε is 1.2 + 5.7i along a, −3.0 + 6.5i along b and −0.14 + 7.0i along c."]}, "run_times": {"this_property": ["r²SCAN single point with independent-particle optics (5 atoms, 864 k-points, 432-point k-mesh for the optics, 52 bands, k·p interpolation between the k-points): 22 s on 4 vCPUs (AMD EPYC)."]}}